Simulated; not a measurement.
{"formula": "Li3Mn4PaO12", "space_group": "Im-3", "property": "orbital make-up of the electronic states", "method": {"name": "r²SCAN+U (U = 1.7 eV on Mn), with Löwdin's projections of the states", "program": "our DFT code", "known_error": "In our tests on eleven compounds of Cr to Ni, VASP's U, which acts on other orbitals than our DFT code's, gave the d states 1 to 9 points more of the valence edge, in one made the lowest empty state another band's, and moved the d states' centre up by up to 0.4 eV and the anion's p down by up to 0.6 in the five where those were compared, while another choice of orbitals often changes a share by 10 to 60% of itself."}, "notes": ["Our DFT code projects the states on free atoms' orbitals, made orthogonal by Löwdin's method, and our own script averages over energy, so counts and shares are approximate.", "A shell's centre is the mean energy of the middle 80% of its filled states, over all its element's atoms, and its marks are the means around their 10% and 90% points. Its count includes its share of the bonds, so a formally empty shell has one too.", "What a shell has below the lowest energy that is counted, as in the 2s bands of N, O and F, is left out, so its count can be short.", "Energies are from the valence-band top, and states are counted down to −12 eV. A shell may have gaps between its marks, so its centre is a mean and needn't be a level. Weight in a distant band can pull a mark far out, and the centre too.", "The U lowers the filled states of the shell that it acts on and raises the empty ones, so these figures depend on its size.", "In reality the 5f states of Pa are much changed by spin–orbit coupling and by correlation, which are left out, so their figures are only a rough guide.", "The shares of the highest filled and the lowest empty state are means over any states that are degenerate with them. Those within 0.3 eV can differ, since a flatter band nearby can outweigh that state.", "The rest of the states lies in shells that aren't named, such as most elements' outer s, or in no orbital, as between the atoms. Most metals' empty p shells aren't projected on, so their neighbours' counts and shares take in part of that weight.", "The d shell of Pa is wide enough to take in part of the neighbours' states, so its weight in the filled states can be too high.", "The remaining notes are on the crystal's structure and ground state.", "Few compounds of Pa have been made, so a missing competing phase is likelier than usual.", "In our tests on oxides, the gap in r²SCAN with a U missed measured ones by 0.5 eV on average, and was about as often too wide as too narrow.", "r²SCAN+U can choose the wrong magnetic order, or give one to a crystal that really has none."], "structure": {"cell": {"a": 7.215}, "sites": [["Li", "6b", 0, 0.5, 0.5], ["Mn", "8c", 0.25, 0.25, 0.25], ["Pa", "2a", 0, 0, 0], ["O", "24g", 0, 0.1814, 0.2873]], "relaxed_in": "r²SCAN+U (U = 1.7 eV on Mn)", "starting_structure": "a calculated one from the Alexandria database"}, "values": {"filled_shells": {"Mn 3d": {"electrons_per_atom": 4.8, "centre_eV": -3.92, "lower_mark_eV": -5.9, "upper_mark_eV": -1.0}, "Pa 6d": {"electrons_per_atom": 1.5, "centre_eV": -3.64, "lower_mark_eV": -5.8, "upper_mark_eV": -1.2}, "Pa 5f": {"electrons_per_atom": 1.4, "centre_eV": -2.22, "lower_mark_eV": -4.9, "upper_mark_eV": -1.0}, "O 2p": {"electrons_per_atom": 4.9, "centre_eV": -2.65, "lower_mark_eV": -5.3, "upper_mark_eV": -0.6}}, "shares_within_0.3_eV_of_the_valence_band_top_percent": {"O 2p": 86, "Mn 3d": 11, "the rest": 2}, "shares_within_0.3_eV_of_the_conduction_band_bottom_percent": {"Mn 3d": 59, "O 2p": 30, "Pa 5f": 2, "the rest": 8}, "shares_of_the_highest_filled_state_percent": {"O 2p": 85, "Mn 3d": 12, "the rest": 3}, "shares_of_the_lowest_empty_state_percent": {"Mn 3d": 64, "O 2p": 25, "the rest": 10}, "other_spins_edge_below_the_valence_band_top_eV": 0.21, "other_spins_edge_above_the_conduction_band_bottom_eV": 0.61, "top_and_bottom_have_opposite_spins": false}, "ground_state": {"method": "r²SCAN+U", "program": "our DFT code", "energy_above_hull_meV_per_atom": 91, "magnetic_order": "ferromagnetic"}, "run_times": {"this_property": ["Our DFT code, r²SCAN+U single point with density of states (20 atoms, 5×5×5 k-mesh, 11×11×11 k-mesh for the density of states, spin-polarised): 14 s on 16 vCPUs (AMD EPYC)."]}}